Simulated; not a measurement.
{"formula": "MnW2Se2S4", "space_group": "Pc", "property": "surface energy and band edges", "of": {"face": "(1 0 0)", "terminations": ["S, with W at 1.55 Å, S at 3.09 Å and Se at 6.31 Å beneath it as cut", "S, with W at 1.55 Å, S at 3.09 Å and Se at 6.30 Å beneath it as cut"]}, "method": {"name": "r²SCAN+rVV10 on a slab, with HSE06 for the band edges that are marked so", "program": "dft", "known_error": "Magnets with a gap are untested, and on ten faces of other crystals ionisation energies were on average 0.8 eV too low in r²SCAN and 0.4 eV off in HSE06, and up to 1.7 and 1.1 too low."}, "notes": ["The slab was started in the crystal's magnetic order, and no other was tried at the face.", "Layers, chains or molecules can stay where they began, with forces under the limit, so the outer atoms' moves are unsure.", "The moments are sizes, for each element's outermost atoms, however deep those lie. Each is within a sphere whose radius is about 0.4 of its atom's shortest bond, so a change in that bond at the face changes the value by that alone.", "The cut breaks no bond between nearest neighbours.", "The slab's two sides differ, so its energy and stress are their means, and any pair of numbers is in the order of the terminations.", "The slab's atoms weren't shaken in DFT, so any distortion that orders the orbitals at the face may have been missed. In our tests with a U on six faces whose ions have a choice of orbitals, shaking lowered two surface energies, by 12 and 23%.", "The slab is bare and stoichiometric. A learned potential (PET-OMat) chose its cut, and r²SCAN+rVV10 relaxed it from the crystal's own positions, with its middle held. A reconstruction may have been missed.", "The values leave out spin–orbit coupling.", "The remaining notes are on the crystal's structure and ground state.", "r²SCAN+rVV10 can choose the wrong magnetic order, or give one to a crystal that really has none."], "caution": "The crystal's structure or ground state is in some doubt; see the notes after the results.", "structure": {"cell": {"a": 18.924, "b": 3.215, "c": 5.59, "beta": 95.69}, "sites": [["Mn", "2a", 0, 0.2362, 0], ["W", "2a", 0.3352, 0.2501, 0.4451], ["W", "2a", 0.6648, 0.2501, 0.2221], ["Se", "2a", 0.0825, 0.2597, 0.3613], ["Se", "2a", 0.9177, 0.2592, 0.306], ["S", "2a", 0.2531, 0.2498, 0.0844], ["S", "2a", 0.4173, 0.2499, 0.1395], ["S", "2a", 0.5827, 0.2499, 0.5277], ["S", "2a", 0.7469, 0.2498, 0.5828]], "relaxed_in": "r²SCAN+rVV10", "starting_structure": "a calculated one from the Alexandria database", "slab": {"atoms": 72, "thickness_A": 37.7, "surface_cell": {"a": 5.59, "b": 6.43, "gamma": 90.0}}}, "values": {"mean_surface_energy_J_per_m2": 0.19, "cleavage_energy_meV_per_A2": 23.9, "ionisation_energy_eV": [4.82, 4.91], "electron_affinity_eV": [4.54, 4.64], "ionisation_energy_hse06_eV": [4.94, 5.03], "electron_affinity_hse06_eV": [4.48, 4.56], "mean_tensile_surface_stress_averaged_over_directions_N_per_m": 0.0, "outer_atoms_move_out_from_slab_middle_A": [{"S": 0.0}, {"S": 0.0}], "moment_within_spheres_of_topmost_atoms_μB": [{"Mn": 2.75}, {"Mn": 2.75}], "their_moment_within_spheres_in_the_crystal_μB": [{"Mn": 2.75}, {"Mn": 2.75}]}, "ground_state": {"method": "r²SCAN+rVV10", "program": "dft", "energy_above_hull_meV_per_atom": 76, "magnetic_order": "antiferromagnetic"}, "notes_on_the_results": {"notes": ["Another cut of this face gives 0.19 J/m², as the mean of its two sides.", "The remaining notes are on the crystal's structure and ground state.", "The crystal's relaxation began in space group P3m1 with 9 atoms in the primitive cell, and didn't keep that symmetry.", "The ground state's band edges weren't searched for again with spin–orbit coupling, so its gap with that may be too wide.", "Calculated moments can open a gap as narrow as this crystal's in one that is really a metal, as r²SCAN's do in TaSe₂, though a real gap may also be wider."]}, "run_times": {"this_property": ["The learned potential PET-OMat, first guess at the structure, which DFT may not use (36 atoms): 13 s on 4 vCPUs (AMD EPYC).", "The learned potential PET-OMat, screening and relaxations of candidate slabs, 2 runs: 3.0 min (at most 96 atoms, 3 faces) and 14 min (at most 181 atoms, 13 faces) on 16 vCPUs (AMD EPYC).", "r²SCAN+rVV10 single point, 9 runs (spin-polarised): from 10 s (36 atoms, 9 k-points, cell with vacuum) to 6.9 min (72 atoms, 30 k-points, cell with vacuum) on 16 vCPUs, summing to 19 min.", "r²SCAN+rVV10 relaxation in a fixed cell, 4 runs (16 k-points, spin-polarised, cell with vacuum): from 32 s (36 atoms, 4 steps) to 92 s (72 atoms, 2 steps) on 16 vCPUs, summing to 4.3 min.", "r²SCAN+rVV10 single point with band energies, 4 runs (spin-polarised): from 35 s (36 atoms, 30 k-points, bands at 1 k-point) to 4.6 min (72 atoms, 30 k-points, bands at 22 k-points, cell with vacuum) on 16 vCPUs, summing to 10 min.", "HSE06 single point with band energies, 3 runs (36 atoms, 20 k-points, spin-polarised): from 4.4 min (bands at 5 k-points) to 4.8 min (bands at 3 k-points) on 32 vCPUs, summing to 14 min.", "PBEsol+U single point, 4 runs (36 atoms, 9 k-points, spin-polarised): 29 to 39 s each on 4 vCPUs (AMD EPYC), summing to 2.3 min.", "PBEsol+U search for the lowest filling of the orbitals (36 atoms, 9 k-points, spin-polarised, light settings): 6.1 min on 4 vCPUs (AMD EPYC).", "HSE06 single point, 2 runs (36 atoms, 9 k-points, spin-polarised, cell with vacuum): 2.5 to 3.3 min each on 16 vCPUs (AMD EPYC).", "Together these used 23 vCPU-hours.", "These runs were for 2 cuts of its faces together."]}}